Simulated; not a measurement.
{"formula": "KCu4AsS4", "space_group": "P2_1", "property": "point defect", "of": {"defect": "S vacancy", "site": ["S", "2a", 0.3438, 0.4379, 0.9481]}, "method": {"name": "r²SCAN supercell at one k-point, searched from several starting structures in PBEsol, corrected for its size, and set against HSE06's band edges", "program": "VASP 6.6.1, with our DFT code for the band edges and the permittivity, and pydefect 0.10.1 for the correction", "known_error": "Seven anion vacancies' levels were 0.6 eV from measured ones on average; formation energies were 0.5 eV off for Schottky and Frenkel pairs, nearly all in halides, and a like calculation of neutral oxygen vacancies was 0.8 eV off."}, "notes": ["The remaining notes are on the crystal's structure and ground state.", "r²SCAN puts Cu's and Ag's filled d levels too high, so such a compound's gap is typically 0.6 to 1.1 eV too narrow, and can close."], "caution": "Some of these results are doubtful; see the notes after them.", "values": {"host_band_gap_eV": 2.25, "stable_charges": [1, 0], "further_charges_may_be_stable": true, "transition_levels": [{"charges": "+1/0", "above_valence_band_eV": 0.86, "below_conduction_band_eV": 1.39}], "formation_energy_with_fermi_level_at_valence_band_top_eV": {"+2": 1.4, "+1": 0.44, "0": 1.3}, "formation_energy_with_fermi_level_in_mid_gap_eV": 1.3, "growth_for_these_energies": {"favours_the_defect": "most", "chemical_potentials_from_elements_at_0_K_eV": {"S": -0.6}, "in_equilibrium_with": ["the phases into which the crystal would decompose, in its place", "solid Cu₉As₄S₁₂ (structure by analogy)", "solid CuAsS from the Materials Project", "solid KCu₂S₂ from the Materials Project", "solid KCu₃S₂ (structure by analogy)"]}, "unpaired_electrons": {"+1": 1, "0": 0}, "capture_of_a_carrier": {"charge_before": 1, "captures": "electron", "zero_phonon_line_eV": 1.39, "relaxation_energy_eV": 0.26, "mean_phonon_energy_meV": 19, "huang_rhys_factor": 13.9, "classical_barrier_to_nonradiative_capture_eV": 1.22, "emission_peak_if_radiative_eV": 1.13, "emission_width_at_300_K_eV": 0.28}}, "structure": {"cell": {"a": 6.498, "b": 6.388, "c": 9.571, "beta": 102.97}, "sites": [["K", "2a", 0.1749, 0, 0.1363], ["Cu", "2a", 0.1347, 0.4907, 0.3889], ["Cu", "2a", 0.2065, 0.143, 0.5462], ["Cu", "2a", 0.4242, 0.1156, 0.8739], ["Cu", "2a", 0.48, 0.8543, 0.514], ["As", "2a", 0.3014, 0.6392, 0.7474], ["S", "2a", 0.0375, 0.4421, 0.6017], ["S", "2a", 0.1138, 0.9059, 0.8082], ["S", "2a", 0.3438, 0.4379, 0.9481], ["S", "2a", 0.4391, 0.622, 0.341]], "relaxed_in": "r²SCAN", "starting_structure": "a measured one from the Crystallography Open Database"}, "ground_state": {"method": "r²SCAN", "program": "our DFT code", "energy_above_hull_meV_per_atom": 21, "magnetic_order": "none"}, "notes_on_the_results": {"notes": ["Charges from +2 to 0 were calculated, in a supercell of 80 atoms whose images lie 12.1 Å apart. There, at one mean-value k-point, away from Γ, VASP relaxed nine defect structures with PBEsol, and then, with r²SCAN, the best at each charge that the defect held. A relaxation stops, often at its first step in the second functional, once it is predicted to gain under 4 meV more in the first or 8 meV in the second, and that gain is counted. One that runs out of steps may have up to 50 meV left. The size correction (after Kumagai and Oba) uses a static permittivity of 9.0 to 13.6 by axis. Of three sites it is on the one that is lowest at a charge of +2, by 0.46 and 1.49 eV in PBEsol. Its other charges were started only there, and on another site its levels may differ. Of the four sites that S has, only three were calculated.", "Aligned by the mean electrostatic potential, HSE06's valence-band top lies 0.67 eV below r²SCAN's, and its conduction-band bottom 0.13 eV above r²SCAN's, whose gap is 1.44 eV with the supercell's settings. Unless it is said below, a deep level stays put while those edges move, so its depth changes by that edge's shift.", "At a charge of +1, with one unpaired electron and 54% of the atoms' spin on one As and two Cu, its 2 nearest Cu (at first 2.28 to 2.30 Å away) move about 0.7 Å outwards, and its nearest As (at first 2.28 Å away) moves about 0.2 Å outwards. At a charge of 0, its 2 nearest Cu (at first 2.28 to 2.30 Å away) move by 0.5 to 0.7 Å outwards, and its nearest As (at first 2.28 Å away) moves about 0.1 Å inwards.", "These energies put the crystal 21 meV per atom above its competing phases of other formulas, which is within the functional's error, so it is taken as level with them, which narrows the chemical potentials' range or fixes them.", "At a charge of +1 the defect can capture an electron from the conduction-band bottom, which frees 1.39 eV. The atoms then move, by 6.2 amu^½ Å in mass-weighted distance, and give 0.26 eV to phonons, so the emission peaks at 1.13 eV. Of that relaxation, 0.06 eV is the correction for the cell's size, mostly for the ions' polarisation beyond it. The motion and its forces are only those within the cell. By the forces that set off that motion, the phonons' mean energy is 19 meV, and so the Huang–Rhys factor is 14. That makes the band 0.17 eV wide at half its height in the cold, and 0.28 eV at 300 K. The two states' parabolas cross 1.2 eV up, which is the classical barrier to capture without light. Any error in HSE06's gap passes into these energies. Stiff modes rule the phonons' mean energy, so the Huang–Rhys factor is a lower bound. In our tests in GaN, this method's emission peaks were 0.15 to 0.9 eV too low.", "No run was made at a negative charge, since the search stops where PBEsol shows no level of the defect's own for more electrons, so such a state isn't ruled out.", "A separate search, for the crystal's doping limits, found this defect lower, with a formation energy at the valence-band top of 3.15 eV at a charge of −1 and 4.76 eV at −2, though perhaps on another site. So a stable charge or a level may be missing or wrong here.", "At a charge of +2, where it isn't stable, the last carriers may be the band's own, which only so small a cell holds near the defect."]}, "run_times": {"this_property": ["Our DFT code, r²SCAN single point (20 atoms, 24 k-points): 24 s on 4 vCPUs (AMD EPYC).", "Our DFT code, HSE06 single point with band energies (20 atoms, 48 k-points, bands at 4 k-points): 4.7 min on 32 vCPUs (AMD EPYC).", "Our DFT code, r²SCAN single point with band energies (20 atoms, 48 k-points, bands at 4 k-points): 16 s on 4 vCPUs (AMD EPYC).", "Our DFT code, r²SCAN DFPT Γ-point phonons, permittivity and Born charges with their ground state (20 atoms, 60 k-points, further k-points of its own for the field's response): 3.3 min on 16 vCPUs (AMD EPYC).", "pydefect, finite-size charge corrections, 9 runs: 2 to 3 s each on 4 vCPUs (AMD EPYC), summing to 21 s.", "Its runs, timed or not, include those on the perfect crystal, and any on an element, but not those behind its hull of competing phases."]}}